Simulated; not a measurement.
{"molecule": "Mg(iPr)2", "what": "The cross section and rate for the ionisation of diisopropylmagnesium by electrons, with its polarisability, in the gas", "formula": "C6H14Mg", "ligands": {"iPr": "isopropyl"}, "about": "Each species is calculated as one molecule in vacuum, in its lowest form found. Molecules are chosen to fill series, and some have never been made.", "series": ["The ions of M(iPr)2, in the gas", "The ions of Mg(iPr)X, in the gas", "The ions of MgX2, in the gas", "The ions of MgCp₂₋ₙ(iPr)ₙ, in the gas", "The ions of MgH₂₋ₙ(iPr)ₙ, in the gas", "The ions of Mg(iPr)₂₋ₙClₙ, in the gas"], "method": {"structure": "The lowest form found of the neutral, a singlet, from starts that the learned potential OrbMol-v2 proposed. It was relaxed in ωB97X-D3(BJ), in PySCF.", "cross_section": "The binary-encounter-Bethe (BEB) model of Kim and Rudd (Phys. Rev. A 50, 3954), a formula with no fitted constant, on the binding and kinetic energies of Hartree–Fock orbitals from PySCF 2.15.1. Those are in def2-TZVP. The level with the largest share (98%) of the orbital that ωB97X-D3(BJ)'s ion lacks is moved to ωB97M-V's vertical ionisation energy, as is any that lies above that, and the others keep Hartree–Fock's energies, which are often too deep. The rates depend strongly on those levels, so they're rougher than the peak. It's the total over all the ions that a collision gives, but leaves out excitation followed by autoionisation. Orbitals of like energies are listed together. Atoms beyond Ne have that basis uncontracted, and SBKJC core potentials, after Huo and Kim (Chem. Phys. Lett. 319, 576). Ionisation from those cores is left out.", "on_G₀W₀'s_levels": "The same sum, on ωB97X-D3(BJ)'s orbitals in that basis, with their binding energies from PySCF's G₀W₀ (density-fitted, by analytic continuation), and with no level moved. Each estimates a band of the photoelectron spectrum, without spin–orbit coupling, though beyond about 20 eV a real band often breaks up into satellites. Levels that DFT puts deeper than 40 eV only keep DFT's energies, and are marked so. A level's make-up is Löwdin's, in the free atoms' orbitals.", "dipole_and_polarisability": "ωB97M-V without its VV10 term, in PySCF, with all electrons in x2c-TZVPPall and diffuse functions. The polarisability is the electronic part alone, from the dipole in small static fields."}, "checks_against_measurements": ["On 13 measured peak cross sections of main-group molecules (etchants, CO2 and halides of Si, Ga, Ge and Sn), BEB on Hartree–Fock's levels is off by a mean of 1.54 Å² (20.6%), and it misses the limits that were set beforehand (20% in values, 50% in their differences, and 85% of those with the right sign). Its mean signed error is -9.8%, and its largest is 3.71 Å². Its differences between related molecules are 38% off, and 10 of the 11 that are clearly not zero have the right sign. On those 13, BEB on G₀W₀'s levels is off by 22.7%, and misses the limits too. On 7 more (alcohols, oxides of nitrogen and C2H2), which are too few to judge, the two are off by 12.5% and 20.6%, or 16.1% and 19.5% with a rough value for SiMe4.", "The rates, and the cross sections away from the peak, aren't checked.", "On 240 measured photoelectron bands up to 20 eV, of 50 small closed-shell molecules with no metal (matched in order), G₀W₀ is off by a mean of 0.24 eV (1.6%) and at most 1.0 eV, which passes the limit of 3% that was set beforehand. On 58 measured first bands of closed shells, many with heavy atoms, G₀W₀ is off by a mean of 0.15 eV (1.3%) and at most 0.5 eV, which passes the limit of 3% that was set beforehand. Radicals' aren't checked.", "On 16 measured polarisabilities (of hydrides, halides, three metallocenes and OsO4), ωB97M-V is off by a mean of 0.31 Å³ (3.6%), which passes the limit of 6% that was set beforehand, as do its trends. It had no case like this one, so this counts as unchecked."], "vertical_ionisation_energy_eV": {"ωB97M-V": 7.59, "PBE0-D3(BJ)": 7.24, "r²SCAN-D4": 7.07, "B2GP-PLYP-D3(BJ)": 7.47, "CCSD(T)": 7.62}, "Hartree–Fock_orbitals_[binding_eV,kinetic_eV,electrons]": [[8.3, 29.3, 2, "moved to the ionisation energy"], [9.6, 24.1, 2], [12.3, 29.5, 4], [12.4, 33.8, 4], [14.0, 26.6, 4], [14.5, 27.2, 4], [15.6, 23.4, 4], [16.0, 24.0, 4], [20.5, 32.8, 4], [24.7, 34.5, 4], [27.7, 34.0, 4], [304.7, 436.0, 12]], "BEB_cross_section_Å²": {"8 eV": 0.107, "10 eV": 0.731, "12 eV": 1.57, "15 eV": 3.64, "20 eV": 8.25, "30 eV": 14.6, "50 eV": 19.5, "70 eV": 20.2, "100 eV": 19.3, "200 eV": 14.9, "500 eV": 8.56, "1000 eV": 5.14}, "its_peak": {"eV": 68, "Å²": 20.2}, "BEB_rate_coefficient_for_Maxwellian_electrons_m³_per_s": {"kT = 2 eV": {"value": 9.5e-16, "with_the_methods'_highest_and_lowest_ionisation_energies": [9.4e-16, 1.2e-15]}, "kT = 3 eV": {"value": 5.8e-15, "with_the_methods'_highest_and_lowest_ionisation_energies": [5.8e-15, 6.8e-15]}, "kT = 5 eV": {"value": 3.2e-14, "with_the_methods'_highest_and_lowest_ionisation_energies": [3.2e-14, 3.5e-14]}, "kT = 10 eV": {"value": 1.5e-13, "with_the_methods'_highest_and_lowest_ionisation_energies": [1.5e-13, 1.6e-13]}}, "on_G₀W₀'s_levels": {"G₀W₀_levels_[binding_eV,kinetic_eV,electrons,make-up]": [[7.8, 30.3, 2, "76% C 2p"], [9.1, 24.3, 2, "59% C 2p, 20% Mg 3s"], [11.6, 30.1, 4, "57% C 2p, 40% H 1s"], [11.7, 34.4, 4, "76% C 2p, 21% H 1s"], [13.3, 27.2, 4, "59% C 2p, 38% H 1s"], [13.7, 28.0, 4, "68% C 2p, 29% H 1s"], [14.6, 23.7, 4, "66% C 2p, 29% H 1s"], [14.9, 24.5, 4, "68% C 2p, 27% H 1s"], [18.4, 33.5, 2, "33% C 2s, 32% C 2p"], [18.4, 33.8, 2, "33% C 2p, 33% C 2s"], [21.9, 35.4, 4, "49% C 2s, 35% H 1s"], [24.0, 34.7, 4, "64% C 2s, 26% H 1s"], [278.8, 435.6, 12, "99% C 1s", "DFT's"]], "BEB_cross_section_Å²": {"8 eV": 0.039, "10 eV": 0.713, "12 eV": 1.69, "15 eV": 4.32, "20 eV": 9.59, "30 eV": 16.6, "50 eV": 21.6, "70 eV": 22.2, "100 eV": 21.1, "200 eV": 16.2, "500 eV": 9.24, "1000 eV": 5.54}, "its_peak": {"eV": 66, "Å²": 22.3}, "BEB_rate_coefficient_for_Maxwellian_electrons_m³_per_s": {"kT = 2 eV": 9.9e-16, "kT = 3 eV": 6.5e-15, "kT = 5 eV": 3.6e-14, "kT = 10 eV": 1.7e-13}, "agreement": "Its first level, at 7.83 eV, is 3% above ωB97M-V's vertical ionisation energy. Its peak is 10% above that on Hartree–Fock's levels, and its rate at kT = 3 eV is 11% above theirs."}, "in_ωB97M-V": {"dipole_moment_D": 0.46, "mean_polarisability_Å³": 16.2}, "atoms_in_ωB97X-D3(BJ)_Å": "Mg 0.000 0.000 0.000; C -2.382 -0.190 -1.885; C -1.808 0.730 -0.795; C -2.859 0.986 0.299; H -3.327 0.205 -2.309; H -2.617 -1.197 -1.494; H -1.686 -0.328 -2.732; H -1.586 1.706 -1.272; H -3.127 0.059 0.839; H -3.805 1.385 -0.117; H -2.513 1.711 1.057; C 1.498 -1.804 1.934; C 1.776 -0.749 0.849; C 2.674 0.368 1.405; H 2.433 -2.210 2.369; H 0.926 -2.666 1.549; H 0.921 -1.386 2.779; H 2.340 -1.252 0.038; H 2.177 0.935 2.214; H 2.965 1.101 0.631; H 3.614 -0.029 1.839", "run_times": ["ωB97X-D3(BJ) relaxations of a neutral species, with its vibrations, and its single points in four functionals and with spin–orbit coupling, and its ions at that structure, its Hartree–Fock orbitals and its dipole in small fields, in PySCF (21 atoms): 491 s on 8 vCPUs (AMD EPYC).", "ωB97X-D3(BJ) single points of a neutral and its cation, with the neutral's Hartree–Fock orbitals and G0W0 levels, in PySCF (21 atoms): 93 s on 8 vCPUs (AMD EPYC)."]}